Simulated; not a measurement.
{"formula": "CaTi4(AsO4)6", "space_group": "R-3", "property": "spin–orbit splittings at the band edges", "method": {"name": "r²SCAN with spin–orbit coupling", "program": "dft", "known_error": "In our tests on 11 semiconductors with no atom heavier than tellurium, r²SCAN's split-off energies were typically 5% under the measured ones (in Carrier and Wei, arXiv:cond-mat/0403409), while its gaps are usually too narrow, and its spin splittings have had only one test against measurement (Sakano et al., arXiv:1205.3005)."}, "notes": ["The bands, and so the gap, were made self-consistent with spin–orbit coupling, with no atom moved.", "The crystal has an inversion, which with time reversal keeps every level twofold, so no band's spins are split.", "Coordinates of k are in the reciprocal axes of the conventional cell.", "The remaining notes are on the crystal's structure and ground state.", "In a wide-gap oxide of Ti, V, Nb, Ta, Mo or W, the gap in r²SCAN is typically 0 to 15% below the measured edge of absorption, by our tests."], "structure": {"cell": {"a": 8.62, "c": 22.641}, "sites": [["Ca", "3a", 0, 0, 0], ["Ti", "6c", 0, 0, 0.1452], ["Ti", "6c", 0, 0, 0.3578], ["As", "18f", 0.0049, 0.2836, 0.7474], ["O", "18f", -0.0027, 0.185, 0.8125], ["O", "18f", 0.0214, 0.1827, 0.0841], ["O", "18f", 0.0854, 0.2163, 0.4025], ["O", "18f", 0.09, 0.2122, 0.6943]], "relaxed_in": "r²SCAN", "starting_structure": "a guess, made by putting other elements into another crystal's structure, and relaxing or resizing it with learned potentials"}, "values": {"r²SCAN_gap_without_the_coupling_eV": 3.54, "r²SCAN_gap_with_the_coupling_eV": 3.54, "valence_top_at": "zone-boundary point k = (0.5, 0, 0.5)", "conduction_bottom_at": "near k = (0.67, −0.37, 0.29)", "valence_spin_splitting_meV": 0, "valence_spin_splitting_coefficient_α_eV_Å": 0, "conduction_spin_splitting_meV": 0, "conduction_spin_splitting_coefficient_α_eV_Å": 0}, "ground_state": {"method": "r²SCAN", "program": "dft", "energy_above_hull_meV_per_atom": 0, "magnetic_order": "none"}, "notes_on_the_results": {"notes": ["Without the coupling, neither edge is a threefold level that lies clear of the other bands, so no split-off energy is given."]}, "run_times": {"this_property": ["r²SCAN+SOC single point with band energies (35 atoms, 25 k-points, with a search for the band edges over many further k-points): 38 s on 16 vCPUs (AMD EPYC)."]}}